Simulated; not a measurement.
{"formula": "Ca2PtAu2", "space_group": "C2/m", "property": "orbital make-up of the electronic states", "method": {"name": "r²SCAN, with Löwdin's projections of the states", "program": "our DFT code", "known_error": "In our tests on 61 crystals, our DFT code and VASP agreed within 0.05 eV on a centre and 1 point on a share nine times in ten, but another choice of orbitals often changes a share by 10 to 60% of itself, and typically moves a centre by 0.1 eV, or by 0.3 for an early metal's d and 0.7 for a metal's p."}, "notes": ["Our DFT code projects the states on free atoms' orbitals, made orthogonal by Löwdin's method, and our own script averages over energy, so counts and shares are approximate.", "A shell's centre is the mean energy of the middle 80% of its filled states, over all its element's atoms, and its marks are the means around their 10% and 90% points. Its count includes its share of the bonds, so a formally empty shell has one too.", "Energies are from the Fermi level, and states are counted down to −12 eV. A shell may have gaps between its marks, so its centre is a mean and needn't be a level. Weight in a distant band can pull a mark far out, and the centre too.", "Densities of states are of both spins, and are converged to about 5%, except beside narrow peaks and in dips. Those at the Fermi level are averaged over about 0.1 eV, so beside a steep edge they take in its tail.", "The empty d shell of Ca is projected on for the shares, and not for the counts.", "The d shell of Ca is wide enough to take in part of the neighbours' states, so its weight at the Fermi level can be too high.", "These states are calculated without spin–orbit coupling, which would split Au 5d and Pt 5d."], "caution": "Some of these results are doubtful; see the notes after them.", "values": {"filled_shells": {"Pt 5d": {"electrons_per_atom": 9.5, "centre_eV": -2.54, "lower_mark_eV": -4.9, "upper_mark_eV": -1.5}, "Au 5d": {"electrons_per_atom": 9.8, "centre_eV": -4.53, "lower_mark_eV": -5.4, "upper_mark_eV": -2.8}}, "states_at_the_fermi_level_per_eV_per_atom": 0.28, "mean_states_per_eV_per_atom_in_ranges_from_the_fermi_level": {"−1.5 to 0 eV": 0.35, "−0.3 to 0 eV": 0.3, "0 to 0.3 eV": 0.28, "0 to 1.5 eV": 0.44}, "shares_at_the_fermi_level_percent": {"Ca 3d": 29, "Pt 5d": 12, "Au 5d": 6, "the rest": 53}, "states_at_the_fermi_level_per_eV_per_atom_of_its_element": {"Ca 3d": 0.2, "Pt 5d": 0.16, "Au 5d": 0.044}}, "structure": {"cell": {"a": 10.673, "b": 4.175, "c": 11.197, "beta": 113.24}, "sites": [["Ca", "4i", 0.0083, 0, 0.3396], ["Ca", "4i", 0.1917, 0, 0.1218], ["Pt", "4i", 0.298, 0, 0.6841], ["Au", "4i", 0.3589, 0, 0.4448], ["Au", "4i", 0.4631, 0, 0.1071]], "relaxed_in": "r²SCAN", "starting_structure": "a calculated one from the Alexandria database"}, "ground_state": {"method": "r²SCAN", "program": "our DFT code", "energy_above_hull_meV_per_atom": 68, "magnetic_order": "none"}, "notes_on_the_results": {"notes": ["Within 1.5 eV of the Fermi level the density of states, per eV and atom and averaged over about 0.1 eV, is highest (0.77) at the lower end of that range. Within 1.5 eV of the Fermi level it is lowest (0.27) at +0.10 eV.", "The rest of the states lies in shells that aren't named, such as most elements' outer s, or in no orbital, as between the atoms. At the Fermi level it is so large that the named shells are a poor description. Most metals' empty p shells aren't projected on, so their neighbours' counts and shares take in part of that weight."]}, "run_times": {"this_property": ["Our DFT code, r²SCAN single point with density of states, 2 runs (10 atoms, 9×9×9 k-mesh, 17×17×17 k-mesh for the density of states): 1.8 to 2.8 min each on 16 vCPUs.", "Of these, the runs added for the analysis of the shells (methods run: r²SCAN) used 28 vCPU-minutes.", "Of these, the runs added for the analysis of the Fermi level (methods run: r²SCAN) used 45 vCPU-minutes.", "A calculation may also rest on runs that weren't added for it."]}}